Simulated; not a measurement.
{"formula": "Mg8IrGa2", "space_group": "C2/m", "property": "relaxed structure and formation energy", "method": {"name": "r²SCAN", "program": "dft", "known_error": "On alloys and other crystals with few anions or none in our tests, it missed measured formation enthalpies by 0.05 eV per atom and volumes by 1.5% on average. Its competing phases and elements may have used any of our builds. Put on one zero, their energies agreed within 0.13 meV per atom in nine of ten, but about one magnetic run in fifty ended in another state."}, "notes": ["A learned potential took the relaxation's first steps, and DFT finished it. No distortion of lower symmetry was looked for, except any that an order of spins or orbitals brings, so the crystal may be unstable against one.", "The values with spin–orbit coupling rest on a further run, with no atom moved. All the others leave it out.", "The hull is built from a list of measured and predicted phases of these elements, in the same method. Most of those were relaxed by a learned potential and then loosely by DFT, which in a few left the potential's cell as it was.", "In our tests the cohesive energies of 22 transition metals missed by 0.4 eV per atom on average, and a compound carries its elements' errors in proportion.", "The states at the Fermi level are averaged over about 0.1 eV.", "A label such as Mg1 counts that element's sites, in the structure's order.", "The formation energy is relative to hcp Mg, fcc Ir and α-Ga.", "Our list of phases has no other structure of this formula, so none was compared."], "structure": {"cell": {"a": 15.323, "b": 4.546, "c": 6.702, "beta": 114.18}, "sites": [["Mg", "4i", 0.1074, 0, 0.4252], ["Mg", "4i", 0.158, 0, 0.9214], ["Mg", "4i", 0.3197, 0, 0.7567], ["Mg", "4i", 0.4813, 0, 0.2114], ["Ir", "2a", 0, 0, 0], ["Ga", "4i", 0.3182, 0, 0.3247]], "relaxed_in": "r²SCAN", "before_relaxation": {"source": "a calculated one from the Alexandria database", "space_group": "C2/m", "cell": {"a": 15.478, "b": 4.549, "c": 6.795, "beta": 114.26}, "sites": [["Mg", "4i", 0.1048, 0, 0.426], ["Mg", "4i", 0.1584, 0, 0.9225], ["Mg", "4i", 0.3205, 0, 0.7554], ["Mg", "4i", 0.48, 0, 0.2095], ["Ir", "2a", 0, 0, 0], ["Ga", "4i", 0.3171, 0, 0.3245]]}}, "values": {"formation_energy_eV_per_atom": -0.202, "energy_above_hull_meV_per_atom": 33, "cohesive_energy_eV_per_atom": 2.61, "band_gap_eV": 0.0, "states_at_fermi_level_per_eV_per_atom": 0.3, "unenhanced_sommerfeld_coefficient_mJ_per_K2_per_mol_of_atoms": 0.71, "density_g_per_cm3": 4.1, "volume_Å3_per_atom": 19.36, "magnetic_order": "none", "formation_energy_with_spin_orbit_eV_per_atom": -0.197, "band_gap_with_spin_orbit_eV": 0.0, "states_at_fermi_level_with_spin_orbit_per_eV_per_atom": 0.3, "dimensions_of_bonding": 3, "is_polar": false, "nearest_neighbours_Å": {"Mg–Ir": 2.64, "Mg–Ga": 2.78}, "neighbours": {"Mg1": "1 Ir at 2.64 Å, 2 Ga at 2.78 Å and 6 Mg at 2.95 to 3.10 Å", "Mg2": "1 Ir at 2.68 Å, 3 Ga (1 at 2.81 and 2 at 2.92 Å) and 6 Mg at 2.99 to 3.10 Å", "Mg3": "3 Ga (1 at 2.89 and 2 at 3.00 Å) and 8 Mg at 2.97 to 3.10 Å", "Mg4": "2 Ir at 2.75 Å, 2 Ga at 2.89 and 3.36 Å and 7 Mg at 2.95 to 3.11 Å", "Ir": "8 Mg (2 at 2.64, 2 at 2.68 and 4 at 2.75 Å) [distorted cube]", "Ga": "10 Mg (9 at 2.78 to 3.00 and 1 at 3.36 Å)"}, "lowest_mixture_of_other_formulas": [{"formula": "Mg5Ga2", "space_group": "Ibam", "share_of_atoms": 0.482, "formation_energy_eV_per_atom": -0.142, "structure_is_from": "the Materials Project"}, {"formula": "Mg44Ir7", "space_group": "F-43m", "share_of_atoms": 0.342, "formation_energy_eV_per_atom": -0.228, "structure_is_from": "the Materials Project"}, {"formula": "Mg2IrGa", "space_group": "P6_3/mmc", "share_of_atoms": 0.176, "formation_energy_eV_per_atom": -0.508, "structure_is_from": "Alexandria"}], "energy_above_that_mixture_meV_per_atom": 33}, "notes_on_the_results": {"notes": ["No lower state came from starting with parallel or opposed spins."]}, "run_times": {"relaxation_and_ground_state": ["The learned potential PET-MAD, first guess at the structure, which DFT may not use (11 atoms): 16 s on 4 vCPUs (AMD EPYC).", "r²SCAN single point, 5 runs (11 atoms): from 10 s (160 k-points, light settings) to 20 s (200 k-points, light settings) on 4 vCPUs (AMD EPYC), summing to 74 s.", "r²SCAN single point, 8 runs: from 9 s (11 atoms, 160 k-points, spin-polarised, light settings) to 37 s (22 atoms, 120 k-points, spin-polarised, light settings) on 16 vCPUs (AMD EPYC), summing to 2.2 min.", "r²SCAN relaxation, 2 runs (11 atoms): 12 s (192 k-points, 4 steps) and 17 s (432 k-points, 5 steps) on 16 vCPUs (AMD EPYC).", "r²SCAN single point with band energies (11 atoms, 192 k-points, bands at 278 k-points): 15 s on 16 vCPUs (AMD EPYC).", "r²SCAN single point with density of states (11 atoms, 135 k-points, 1,080-point k-mesh for the density of states): 12 s on 16 vCPUs (AMD EPYC).", "r²SCAN+SOC single point with density of states (11 atoms, 135 k-points, 1,080-point k-mesh for the density of states): 42 s on 16 vCPUs (AMD EPYC).", "Together these used 68 vCPU-minutes."]}}